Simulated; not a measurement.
{"property": "XPS core-level shifts at a defect", "host": "α-Al₂O₃", "formula": "Al2O3", "space_group": "R-3c", "defect": "C on a site of Al next to C on a site of O", "symbol": "C_Al–C_O(+3)", "charge": 3, "series": ["Core-level shifts of C in α-Al₂O₃", "Core-level shifts of the host's atoms around a guest on a site of Al next to C on a site of O in α-Al₂O₃"], "method": "Every value is calculated by DFT, and not measured, in the plane-wave PAW program VASP 6.6.1. The cell has 190 sites, on a lattice from r²SCAN in our DFT code, with one mean-value k-point, a cutoff of 410 eV and the PAW files Al_GW, C and O. The start is the lowest state of this charge in an earlier search of many sites, shapes and spins, in r²SCAN and HSE06. Its relaxation is in the meta-GGA r²SCAN, as a closed shell. That state's bonds, charges and core levels are used to choose at most three atoms, within 5.5 Å of the defect. On that structure, r²SCAN, the screened hybrid HSE06 and the GGA PBEsol give each one's binding energy as the difference of two total energies (ΔSCF), without and with a whole core hole. Its electron leaves the cell, the valence electrons relax, and the atoms and the other core electrons are held. The hole has no spin, and there is no spin–orbit coupling. Such an energy holds a constant of the PAW file, so only its shift is given, from a reference in the same supercell. Our own code aligns each cell with the perfect one by its far atoms' core levels, and takes out the potential of a charged defect's images, as Kumagai and Oba's point charges (Phys. Rev. B 89, 195205) in the crystal's calculated static permittivity. Bader charges are from critic2, with the smooth valence density summed in the whole density's basins, so they can differ from all-electron ones. The warm-ups start from neutral atoms' density, which in a charged cell draws a harmless warning from VASP's mixer (BRMIX).", "definitions": "A positive shift is to a higher binding energy. It's that between two peaks of one sample, with one Fermi level, in the limit of few defects. A defect that moves the Fermi level also moves all the peaks together, which isn't counted. A charged defect's own potential is counted, with no screening by free carriers or by a nearby defect of the other sign. The initial-state part is from the Kohn–Sham core level in the ground state, and the screening part is the rest, which is negative where the electrons screen the hole better than at the reference. The final state is the one that an SCF with a closed shell reached, and there are no satellites, widths or intensities. Few atoms lie beside a dilute defect, so a shift doesn't show that its peak could be seen. A small v is a vacancy.", "lab_check": "This method missed its lab check, whose mark was a mean miss of 25%. On 36 shifts of a host's atom with one or two known bonds changed, r²SCAN's mean miss was 0.63 eV, or 56% of the measured shifts' mean size (59% in HSE06 and 52% in PBEsol). Of the 34 that were measured at 0.3 eV or more, it gave 33 the right sign and 1 almost no shift, but it gave the smaller shift of Si–H in silicon the wrong sign. All are lines of O, C, Si, Ge or As, so no metal's line was checked, and none was measured at a lone defect in a bulk crystal. They are of the same bond at a surface, at an interface or in a film, where its strain, screening and charge differ. Our shift was too large in 13 of the 14 where our defect was charged (mostly O–H), and too small in 15 of the 22 where it was neutral. On 6 shifts between two forms of a guest, mostly in heavily doped or implanted samples, r²SCAN's mean miss was 2.55 eV (89%), with every sign right. Most of that miss is from two shifts in SiO₂ between forms of opposite charge, which it made about 2.5 times too large.", "known_error": "In our tests in r²SCAN, a cell about twice as large moved 35 shifts at 16 charged defects by a mean 0.02 eV (1.5% of their mean size) and at most 0.08, and 12 shifts at 6 neutral ones by a mean 0.04 eV (6%) and at most 0.15, at a deep defect in silicon. A cutoff of 600 eV with harder PAW files for the light elements moved 20 shifts by a mean 0.01 eV (0.7%). Like atoms' core levels in the perfect cells differ by up to 0.04 eV, and mostly by under 0.01, so a shift of under 0.1 eV means little. Searching 61 defects again, with three times the random moves, found a lower state at 7 of their 183 stable charges (4%).", "lines": [{"line": "C 1s", "atom": "C1", "which": "the defect's own C", "neighbours_in_r²SCAN": "3 O at 1.38 to 1.52 Å and 1 C at 1.49 Å", "Bader_charge_in_r²SCAN_e": 1.49, "against": "the line of C_Al(+1) in the same crystal", "note": "With the hole in the reference the lowest empty level lies only 0.16 eV in r²SCAN and 0.14 eV in PBEsol above the highest filled one, at this k-point. So some charge may have fallen towards that hole, or another final state may lie close by, and this shift is less sure.", "shift_eV": {"r²SCAN": -0.74, "HSE06": -0.98, "PBEsol": -0.47}, "agreement_between_methods": "The three methods agree on the sign. They span 0.51 eV, or 70% of their mean size.", "parts_in_r²SCAN_eV": {"initial_state": -0.71, "screening": -0.03}, "alignment_and_images_included_in_r²SCAN_eV": 0.66, "reference_sites_in_r²SCAN": [{"neighbours": "3 O at 1.30 Å", "Bader_charge_e": 2.31}]}, {"line": "C 1s", "atom": "C2", "which": "the defect's own C", "neighbours_in_r²SCAN": "2 O at 1.48 to 1.51 Å, 1 C at 1.49 Å and 1 Al at 2.16 Å", "Bader_charge_in_r²SCAN_e": 0.4, "against": "the line of C_Al(+1) in the same crystal", "note": "With the hole in the reference the lowest empty level lies only 0.16 eV in r²SCAN and 0.14 eV in PBEsol above the highest filled one, at this k-point. So some charge may have fallen towards that hole, or another final state may lie close by, and this shift is less sure.", "shift_eV": {"r²SCAN": -3.53, "HSE06": -3.82, "PBEsol": -3.07}, "agreement_between_methods": "The three methods agree on the sign. They span 0.75 eV, or 22% of their mean size.", "parts_in_r²SCAN_eV": {"initial_state": -3.16, "screening": -0.37}, "alignment_and_images_included_in_r²SCAN_eV": 0.67, "reference_sites_in_r²SCAN": [{"neighbours": "3 O at 1.30 Å", "Bader_charge_e": 2.31}]}, {"line": "O 1s", "atom": "O3", "which": "the O whose bonds the defect changes most, or one of several such, which is on or near a site of its own, 1.4 Å from the nearest part of the defect", "neighbours_in_r²SCAN": "1 C at 1.38 Å and 2 Al at 1.91 to 2.12 Å", "Bader_charge_in_r²SCAN_e": -1.41, "against": "the line of O in the perfect crystal", "shift_eV": {"r²SCAN": 2.65, "HSE06": 2.66, "PBEsol": 2.58}, "agreement_between_methods": "The three methods agree on the sign. They span 0.08 eV, or 3% of their mean size.", "parts_in_r²SCAN_eV": {"initial_state": 2.75, "screening": -0.1}, "alignment_and_images_included_in_r²SCAN_eV": 0.94, "reference_sites_in_r²SCAN": [{"neighbours": "4 Al at 1.86 to 1.97 Å", "Bader_charge_e": -1.67}]}], "structure_in_r²SCAN": {"shape": "One C lies 0.61 Å from a 6-fold site of Al, with 3 O at 1.38 to 1.52 Å and 1 C at 1.49 Å. One C lies 0.90 Å from a 6-fold site of Al, with 2 O at 1.48 to 1.51 Å, 1 C at 1.49 Å and 1 Al at 2.16 Å. A 4-fold site of O is empty, 2.38 Å from the C and 1.49 Å from the C. Those two atoms are 1.49 Å apart.", "largest_force_eV_per_Å": 0.02, "triplet_above_the_closed_shell_at_this_structure_and_k_point_eV": 5.09, "nearest_and_most_shifted_atoms": {"columns": "atom, x, y and z (Å from the defect's middle), Bader charge (e), and initial-state shift (eV; Al 2p, C 1s and O 1s) from its own site in the perfect crystal, or for one of the defect's own atoms from its reference", "rows": ["C1 0.558 -1.089 -0.093 +1.49 -0.71", "C2 -0.105 0.161 -0.567 +0.40 -3.16", "O3 -0.358 -1.914 0.531 -1.41 +2.75", "O4 1.772 -0.794 0.574 -1.41 +2.80", "O5 -1.131 -0.407 -1.473 -1.41 +3.05", "O6 0.864 0.728 -1.569 -1.41 +2.77", "O7 1.018 -1.798 -1.353 -1.37 +2.65", "Al8 -2.253 0.802 1.595 +2.48 +1.41", "Al9 0.256 2.285 -0.705 +2.49 +1.14", "Al10 0.330 2.290 2.079 +2.49 +1.22", "O11 1.648 2.132 0.636 -1.68 +1.42", "O12 -0.469 3.361 0.674 -1.68 +1.40", "Al13 2.774 -2.004 -0.658 +2.51 +1.07", "Al14 0.261 -0.514 -2.972 +2.50 +1.38", "O15 -1.354 2.033 2.759 -1.68 +1.40", "O16 1.144 0.799 2.748 -1.67 +1.24", "O17 -2.762 -0.671 0.649 -1.67 +1.45", "Al18 -2.110 -1.920 -0.656 +2.51 +1.52"]}, "references": {"C_Al(+1)": "One C lies 0.86 Å from a 6-fold site of Al, with 3 O at 1.30 Å."}, "primitive_cell_Å": ["-4.7596 0.0000 0.0000", "2.3798 -4.1219 0.0000", "-2.3798 1.3740 4.3321"], "supercell_matrix": [[-2, -3, -1], [0, 2, -1], [3, 0, -1]], "nearest_image_Å": 12.7}, "run_times": ["r²SCAN relaxation in VASP, with core levels and a triplet's single point, 2 runs (190 atoms): 694 to 853 s each on 16 vCPUs (AMD EPYC).", "r²SCAN relaxation of the perfect cell in VASP, with core levels and Bader charges (190 atoms): 284 s on 16 vCPUs (AMD EPYC).", "r²SCAN single point in VASP, and its Bader charges in critic2, 3 runs (190 atoms): 182 to 226 s each on 16 vCPUs (AMD EPYC, Intel Xeon).", "r²SCAN single points without a core hole and with each, in VASP, from a semilocal warm-up, 3 runs (190 atoms): 305 to 756 s each on 16 vCPUs (AMD EPYC, Intel Xeon).", "HSE06 single point without a core hole, in VASP, from a semilocal warm-up, 3 runs (190 atoms): 805 to 1,161 s each on 16 vCPUs (AMD EPYC).", "HSE06 single point with a core hole, in VASP, from a semilocal warm-up, 5 runs (190 atoms): 984 to 1,529 s each on 16 vCPUs (AMD EPYC).", "PBEsol single points without a core hole and with each, in VASP, from a semilocal warm-up, 3 runs (190 atoms): 150 to 527 s each on 16 vCPUs (AMD EPYC).", "PBEsol single point without a core hole, in VASP, from a semilocal warm-up (190 atoms): 63 s on 16 vCPUs (Intel Xeon)."]}